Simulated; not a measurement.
{"formula": "DyPd2Si2", "space_group": "I4/mmm", "property": "plasma frequency and Fermi velocity", "method": {"name": "r²SCAN", "program": "Our DFT code and BoltzTraP2 26.3.1", "known_error": "In our tests on 28 metals, its plasma frequencies missed the measured ones by 13% in the median and were mostly too high, most of all in the magnets Fe and FeSn, at 1.7 and 2.6 times the measured."}, "notes": ["BoltzTraP2 interpolated the bands from 264 irreducible k-points. The sums over the Fermi surface are at 300 K, without spin–orbit coupling. The plasma frequency is Drude's, unscreened. All electrons are taken to have one mean free path λ, which isn't calculated. Correlations that make electrons heavier are left out.", "The remaining notes are on the crystal's structure and ground state.", "Dy is calculated as trivalent, with its 4f electrons held in the core, so their moment and levels are left out. Its PAW file is pslibrary's, regenerated with an added f projector that was set by agreement with VASP."], "caution": "The crystal's structure or ground state is in some doubt; see the notes after the results.", "values": {"plasma_frequency_eV": 5.63, "rms_fermi_velocity_1e5_m_per_s": 7.06, "resistivity_times_mean_free_path_1e-16_ohm_m2": 11.2, "lowest_plasma_frequency_eV": 4.8, "highest_plasma_frequency_eV": 7.0, "resistivity_times_mean_free_path_along_best_axis_1e-16_ohm_m2": 7.62, "resistivity_times_mean_free_path_along_worst_axis_1e-16_ohm_m2": 14.6}, "structure": {"cell": {"a": 4.129, "c": 9.902}, "sites": [["Dy", "2a", 0, 0, 0], ["Pd", "4d", 0, 0.5, 0.25], ["Si", "4e", 0, 0, 0.3831]], "relaxed_in": "r²SCAN", "starting_structure": "a calculated one from the Materials Project"}, "ground_state": {"method": "r²SCAN", "program": "our DFT code", "energy_above_hull_meV_per_atom": 0, "magnetic_order_without_4f_moments": "none"}, "notes_on_the_results": {"notes": ["The plasma frequency is 4.80 eV in the ab plane and 7.00 along c, with a root mean square of 5.63. On their own k-mesh, these sums have 0.41 states per eV and atom at the Fermi level.", "The resistivity times λ is 14.6 × 10⁻¹⁶ Ω m² in the ab plane and 7.62 along c, with a harmonic mean of 11.2.", "The remaining notes are on the crystal's structure and ground state.", "Learned potentials relaxed some other structures of this formula and put them higher, and DFT didn't calculate them, so one may still be lower."]}, "run_times": {"this_property": ["Our DFT code, r²SCAN single point with band energies, 3 runs (5 atoms, 512 k-points): from 9 s (bands at 89 k-points) to 14 s (bands at 264 k-points) on 4 vCPUs (AMD EPYC), summing to 36 s.", "BoltzTraP2, band interpolation and Boltzmann transport, 2 runs (5 atoms, 3 bands): 7 s (89 irreducible k-points) and 7 s (264 irreducible k-points) on 4 vCPUs (AMD EPYC).", "Together these used 3.3 vCPU-minutes."]}}